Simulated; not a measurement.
{"title": "Solution and diffusion of S in amorphous W₂N", "host": "amorphous W₂N", "guest": "S", "method": "Plane-wave PAW DFT in VASP 6.6.1, as means over periodic cells of 100 to 120 atoms that learned potentials quenched. The learned potential PET-MAD-S 1.6 mapped the guest's sites and hops. r²SCAN chose among them, and relaxed the lowest site and the highest saddle. PBEsol and RPBE are single points on those structures, scaled to their own volumes of the host, and may themselves prefer others. The searches, relaxations and vibrations used 400 eV, the k-point (¼, ¼, ¼), Gaussian smearing of 0.15 eV and, for most elements, cheaper PAW files. The final single points used 500 eV, a shifted 2×2×2 mesh and smearing of 0.1 eV, extrapolated to none, with the files N_GW_new, S_h, W_sv. Atoms were moved without spin. r²SCAN's final run was repeated from starting moments for the glass alone, and for another structure if that or a rough test of its own gained over 0.01 eV. The lower counts, and the other methods have no spin. r²SCAN favours moments, so a few μB in a cell needn't mean that the real glass is magnetic. The potential's own forces on the glass alone were subtracted from it, and we added weak springs against the glass's rearrangements, which it puts too low. Sites and tops were ranked by DFT's single points, less the potential's estimate of their further relaxation, and it also chose the steps of DFT's relaxations. The highest saddle was converged on DFT's forces, has a negative curvature along its mode, and was relaxed to both sides. The energies of the other sites and tops are r²SCAN's single points at structures that the potential relaxed, and so are too high, and can lie over the converged saddle. The chain's neighbours and jumps are all the potential's, and its sample of places is spread evenly over the potential's ranking.", "lab_check": "This sort of case hasn't been checked against measurements. For H in metallic glasses, the same calculation mostly gave barriers that were too high, by 30 to 80%, and too low a D.", "known_errors": "Six cells with H, O or F were repeated in r²SCAN in four ways: on a 3×3×3 mesh, at 600 eV with more exact PAW files, relaxed on the final settings, and in a second program (our DFT code). The activation energy of diffusion moved by at most 0.08 eV or 6%, and the solution energy by at most 0.03 eV or 14% for H, and 0.11 eV or 3% for O and F. The search can err by more. A harder map, from another seed, changed neither energy in three cells with H. In six with O or F it left the solution energy alone, and changed the activation energy by −7 to +3%, or once by −13% through a fall of the glass's own. In three with Cl it moved the solution energy by −0.9 to +0.2 eV (up to 70%), and the activation energy by −8 to +39%. Relaxing four more sites in DFT gave a lower total energy in 2 of 12 cells with O or F, by 8 and 24% of the activation energy, perhaps through falls of the glass's own. No other guest had these tests. They came before a further search, with the guest in each host atom's place, which a cell names if it had it. Between the cells of one glass, the activation energy of diffusion has a standard deviation of about 15%. The solution energy's is 0.06 eV for H in alloys and 0.2 eV in nitrides and carbides (of a typical 0.4 eV), 0.2 to 0.3 eV for N, O and F (about 10%), 0.3 to 0.4 eV for B, C and Cl (35 to 50%), and 0.2, 0.45 and 0.7 eV for He, S and Ar (about 20%). Br's is 0.7 eV, as large as its typical value. A smaller difference between two hosts may be chance.", "the_host": {"cells": "3 periodic cells with no surface, chosen from four or five for a low energy and no strong Bragg peak, though so small a cell can be partly ordered or demixed. Learned potentials quenched them from the melt (PET-MAD-S 1.6 at about 300 K/ps), with springs to keep hot anions from pairing. The learned PET-MAD-S 1.6 annealed each briefly and kept whichever of 520 or more local disturbances, swaps of unlike atoms among them, lowered it, and r²SCAN relaxed it to about zero stress, in our DFT code, which also gave its density and modulus. Such a glass can still settle further, and a deposited film can be more porous, less pure or crystalline.", "atoms_in_a_cell": {"N": 36, "W": 72}, "density_g_cm3": 16.05, "rough_bulk_modulus_GPa": 280.0}, "definitions": "The guest is one added, neutral atom in a cell of fixed size. No atom is taken out, so a slow reaction with the film could end lower. Its solution energy is that of the lowest site found, over the glass and one atom's share of triplet S₂ gas, in the same method. The activation energy of permeation is that of the highest saddle on the lowest chain of hops found that repeats without end, in whichever direction is easiest, from the same zero, and can be negative. That of diffusion is the difference of the two. Both are for a dilute guest that has found the lowest site, with no pores, surfaces or other guests, and none of the three includes vibrations. A chain restores the glass once in each period, so any easier way that leaves it changed, as by trading places with its atoms, is missed. Sites at which the potential shows that the glass has had a fall of its own aren't used. Where DFT still finds that the glass's moves at the site or the saddle lower it without the guest, that energy counts from the lower glass. The guest's own damage can hide such a fall, and none is taken out of the total energies of the chain and the other places. Vibrations are the guest's own, harmonic, with the host held, and at the saddle the two highest count. All three can be real there, since the unstable mode also moves the host. A zero-point term is to be added to its energy. D can be off by several orders of magnitude, and by most when cold. It's the chain's mean squared jump times the quantum harmonic rate from the lowest site over the highest saddle, with no tunnelling, no other sites filled and no other saddles. Its mean over the cells is geometric. A partial volume comes from the rise in pressure and the host's rough bulk modulus, and so does the estimated change at a relaxed volume, which isn't included in any value. Neighbours are at most 15% farther than the nearest atom, or 28% once each distance is divided by the sum of the two covalent radii. atoms_near gives the x, y and z from the guest, in Å, of the atoms within 3.4 Å. Charges are Bader's.", "means_over_the_cells": {"solution_energy_eV": {"r²SCAN": -1.71, "PBEsol": -2.11, "RPBE": -1.29}, "activation_energy_of_permeation_eV": {"r²SCAN": 2.25, "PBEsol": 1.65, "RPBE": 2.34}, "activation_energy_of_diffusion_eV": {"r²SCAN": 3.85, "PBEsol": 3.65, "RPBE": 3.51}, "zero-point_terms_eV": {"r²SCAN": {"solution_energy": 0.05, "activation_energy_of_permeation": 0.03, "activation_energy_of_diffusion": -0.01}}, "log10_of_D_in_m²_per_s": {"25 °C": {"r²SCAN": -71.7, "PBEsol": -68.3, "RPBE": -66.0, "spread": 5.7}, "100 °C": {"r²SCAN": -58.6, "PBEsol": -55.9, "RPBE": -54.0, "spread": 4.6}, "400 °C": {"r²SCAN": -35.4, "PBEsol": -33.9, "RPBE": -32.9, "spread": 2.5}}, "log10_of_the_ideal_gas's_pressure_in_bar_that_half_fills_the_lowest_site": {"25 °C": {"r²SCAN": -46.3, "PBEsol": -60.1, "RPBE": -32.1, "spread": 28.0}, "100 °C": {"r²SCAN": -34.9, "PBEsol": -45.9, "RPBE": -23.6, "spread": 22.4}, "400 °C": {"r²SCAN": -14.8, "PBEsol": -20.9, "RPBE": -8.5, "spread": 12.4}}}, "methods_agree_on_the_sign_of": {"solution_energy": true, "activation_energy_of_permeation": true}, "methods'_spread_as_a_%_of_the_activation_energy_of_diffusion": 9, "by_cell": {"cell 1": {"search": "On the potential, 220 starts, 100 shakes of the lower sites and 616 rough paths gave sites at 108 places over 1 Å apart, and 83 saddles. No saddles were found to join 36 of the paths that were refined, which count by their highest points. Of its 217 minima, 3 weren't used, as the glass there had made a move that, on the potential, also lowers it without the guest. In its further search for the lowest site, 1077 starts had the guest in a host atom's place, and that atom in a hole beside it.", "solution_energy_eV": {"r²SCAN": -1.63, "PBEsol": -2.07, "RPBE": -1.22}, "activation_energy_of_permeation_eV": {"PBEsol": 2.04, "RPBE": 2.7}, "activation_energy_of_diffusion_eV": {"r²SCAN": 4.25, "PBEsol": 4.11, "RPBE": 3.92}, "r²SCAN": {"lowest_site": {"charge_e": -0.93, "cell's_moment_μB": {"with_the_guest": 0.0, "glass_alone": 0.0}, "wavenumbers_per_cm": "306, 384, 422", "partial_volume_Å³": 7.6, "estimated_change_at_a_relaxed_volume_eV": -0.11, "host's_largest_move_Å": "N 3.33", "without_the_guest": "the glass relaxes to another state, at +1.09 eV on the searches' settings"}, "highest_saddle": {"neighbours_Å": "W 2.29, W 2.35, W 2.38, W 2.40, W 2.40, N 2.48, N 2.59", "charge_e": -0.97, "cell's_moment_μB": {"with_the_guest": 0.0, "glass_alone": 0.0}, "wavenumbers_per_cm": "290, 387, 482", "partial_volume_Å³": 13.3, "estimated_change_at_a_relaxed_volume_eV": -0.29, "host's_largest_move_Å": "N 1.17", "without_the_guest": "the glass relaxes to another state, at -0.38 eV on the searches' settings", "atoms_near": "W -2.06 0.79 -0.61; W 1.74 -0.27 1.55; W 0.11 2.32 0.52; W 1.27 0.84 -1.85; W -1.00 -2.14 0.44; N 2.43 -0.19 -0.43; N -0.81 0.61 -2.39; N 0.36 -1.59 2.27; N -2.55 -1.43 -0.56; N 0.71 -2.67 -1.37; W 2.16 -2.27 -0.22; N -2.77 1.02 1.36"}, "total_energies_over_the_lowest_site's_on_the_searches'_settings_eV": {"an_even_sample_of_the_places": [["2 N, 6 W", 0.74], ["1 N, 6 W", 2.33], ["1 N, 5 W", 2.1], ["1 N, 6 W", 2.49], ["5 W", 2.42], ["5 W", 3.95], ["9 W", 3.02], ["1 N, 4 W", 4.17], ["1 N, 6 W", 4.95], ["1 N, 4 W", 5.25]], "one_period_of_the_chain": [{"from": "1 N, 6 W", "site_eV": 3.34, "jump_Å": 3.2, "through": "1 N, 5 W", "converged_saddle_eV": 3.72}, {"from": "3 N, 6 W", "site_eV": 2.34, "jump_Å": 0.5, "through": "2 N, 5 W", "top_eV": 3.07}, {"from": "1 N, 5 W", "site_eV": 2.1, "jump_Å": 2.3, "through": "1 N, 6 W", "top_eV": 3.97}, {"from": "1 N, 6 W", "site_eV": 2.75, "jump_Å": 0.2, "through": "1 N, 6 W", "top_eV": 2.82}, {"from": "3 N, 5 W", "site_eV": 2.29, "jump_Å": 0.4, "through": "5 W", "top_eV": 2.57}, {"from": "1 N, 5 W", "site_eV": 2.51, "jump_Å": 0.3, "through": "1 N, 5 W", "top_eV": 2.94}, {"from": "5 W", "site_eV": 3.1, "jump_Å": 2.4, "through": "3 W", "rough_path's_top_eV": 3.68}, {"from": "5 W", "site_eV": 0.87, "jump_Å": 0.3, "through": "5 W", "top_eV": 1.02}, {"from": "4 W", "site_eV": 1.2, "jump_Å": 0.1, "through": "4 W", "top_eV": 1.86}, {"from": "5 W", "site_eV": 1.48, "jump_Å": 3.4, "through": "3 W", "rough_path's_top_eV": 3.79}, {"from": "1 N, 4 W", "site_eV": 0.7, "jump_Å": 0.2, "through": "5 W", "top_eV": 1.49}, {"from": "4 W", "site_eV": 0.93, "jump_Å": 3.1, "through": "4 N, 6 W", "rough_path's_top_eV": 3.01}, {"from": "3 N, 6 W", "site_eV": 2.4, "jump_Å": 1.2, "saddle": "none on the potential"}]}}}, "cell 2": {"search": "On the potential, 220 starts, 100 shakes of the lower sites and 737 rough paths gave sites at 112 places over 1 Å apart, and 67 saddles. No saddles were found to join 35 of the paths that were refined, which count by their highest points. Of its 248 minima, 5 weren't used, as the glass there had made a move that, on the potential, also lowers it without the guest. In its further search for the lowest site, 1119 starts had the guest in a host atom's place, and that atom in a hole beside it.", "solution_energy_eV": {"r²SCAN": -1.93, "PBEsol": -2.34, "RPBE": -1.52}, "no_activation_energy": "DFT converged no saddle at the highest top of the lowest chain. r²SCAN's single point at the potential's structure for that top lies 5.01 eV over the lowest site, in total energy on the searches' settings.", "r²SCAN": {"lowest_site": {"neighbours_Å": "W 2.31, W 2.37, W 2.46, W 2.47, W 2.53", "charge_e": -1.01, "cell's_moment_μB": {"with_the_guest": 0.0, "glass_alone": 0.0}, "wavenumbers_per_cm": "270, 394, 460", "partial_volume_Å³": 10.0, "estimated_change_at_a_relaxed_volume_eV": -0.16, "host's_largest_move_Å": "N 3.62", "without_the_guest": "the glass relaxes to another state, at -0.15 eV on the searches' settings", "atoms_near": "W 1.95 -0.61 -1.07; W 0.10 -2.33 0.43; W -0.34 0.26 -2.42; W -1.28 2.10 0.23; W 1.07 1.41 1.81; N 0.65 2.72 0.14; N -2.45 0.70 1.21; N -2.03 1.31 -1.53; N 2.74 0.39 0.77; N 1.22 -0.50 2.68; N -1.28 -1.37 2.36; W -2.26 -1.35 -1.59"}, "total_energies_over_the_lowest_site's_on_the_searches'_settings_eV": {"an_even_sample_of_the_places": [["7 W", 1.92], ["4 N, 5 W", 3.05], ["6 W", 3.33], ["6 W", 3.66], ["1 N, 6 W", 4.18], ["1 N, 4 W", 4.21], ["1 N, 5 W", 4.3], ["1 N, 4 W", 4.97], ["2 N, 5 W", 5.06], ["3 N, 5 W", 6.7]]}}}, "cell 3": {"search": "On the potential, 220 starts, 100 shakes of the lower sites and 708 rough paths gave sites at 111 places over 1 Å apart, and 44 saddles. No saddles were found to join 17 of the paths that were refined, which count by their highest points. Of its 205 minima, 8 weren't used, as the glass there had made a move that, on the potential, also lowers it without the guest. In its further search for the lowest site, 1129 starts had the guest in a host atom's place, and that atom in a hole beside it.", "solution_energy_eV": {"PBEsol": -1.94, "RPBE": -1.12}, "activation_energy_of_permeation_eV": {"PBEsol": 1.25, "RPBE": 1.99}, "activation_energy_of_diffusion_eV": {"r²SCAN": 3.45, "PBEsol": 3.19, "RPBE": 3.11}, "r²SCAN": {"lowest_site": {"neighbours_Å": "W 2.37, W 2.40, W 2.44, W 2.54, W 2.55, N 2.61, N 2.63, W 2.71", "charge_e": -0.97, "cell's_moment_μB": {"with_the_guest": 0.0, "glass_alone": 0.0}, "wavenumbers_per_cm": "294, 348, 433", "partial_volume_Å³": 13.1, "estimated_change_at_a_relaxed_volume_eV": -0.24, "host's_largest_move_Å": "N 2.50", "without_the_guest": "the glass relaxes to another state, at +0.04 eV on the searches' settings", "atoms_near": "W 2.13 -0.41 -0.94; W -1.80 -0.86 -1.32; W -1.61 1.82 -0.05; W 1.38 -1.39 1.62; W -1.61 -1.18 1.59; N 1.26 -2.28 -0.16; N 0.16 2.46 0.90; W 1.20 2.28 -0.84; N -2.71 0.13 0.38; N 1.03 0.88 -2.55; N -0.08 -0.96 2.97; N -1.92 -2.52 0.05; N -0.48 -2.01 -2.50; W -1.02 1.39 -2.75; W 2.38 1.52 1.72"}, "highest_saddle": {"neighbours_Å": "W 2.28, W 2.28, W 2.32, W 2.36, N 2.40, N 2.58, W 2.86", "charge_e": -0.99, "cell's_moment_μB": {"with_the_guest": 0.0, "glass_alone": 0.0}, "wavenumbers_per_cm": "252, 401, 479", "partial_volume_Å³": 15.3, "estimated_change_at_a_relaxed_volume_eV": -0.3, "host's_largest_move_Å": "W 0.55", "without_the_guest": "the glass relaxes back", "atoms_near": "W -1.70 -1.09 1.04; W 1.44 -1.50 0.94; W 0.07 1.22 1.98; W -1.62 1.18 -1.24; N 2.23 -0.47 -0.77; N 0.15 1.04 -2.36; W 0.77 2.56 -1.03; W 2.73 1.04 0.47; N -3.00 -0.11 -0.25; N 0.21 -2.36 -2.09; W -0.27 -0.75 -3.12; W -0.36 -3.31 -0.14"}, "total_energies_over_the_lowest_site's_on_the_searches'_settings_eV": {"an_even_sample_of_the_places": [["7 W", 1.11], ["6 W", 2.26], ["6 W", 1.9], ["1 N, 7 W", 2.67], ["6 W", 2.25], ["6 W", 4.17], ["1 N, 6 W", 4.43], ["1 N, 5 W", 4.55], ["1 N, 4 W", 5.35], ["5 W", 5.93]], "one_period_of_the_chain": [{"from": "2 N, 6 W", "site_eV": 3.51, "jump_Å": 1.4, "through": "2 N, 5 W", "converged_saddle_eV": 3.37}, {"from": "1 N, 5 W", "site_eV": 2.37, "jump_Å": 1.5, "through": "1 N, 5 W", "top_eV": 3.05}, {"from": "6 W", "site_eV": 1.9, "jump_Å": 1.5, "through": "6 W", "top_eV": 2.03}, {"from": "7 W", "site_eV": 0.98, "jump_Å": 0.1, "through": "7 W", "top_eV": 1.0}, {"from": "7 W", "site_eV": 0.97, "jump_Å": 1.6, "through": "8 W", "top_eV": 1.12}, {"from": "7 W", "site_eV": 0.58, "jump_Å": 0.1, "through": "7 W", "top_eV": 0.54}, {"from": "7 W", "site_eV": 0.39, "jump_Å": 1.8, "through": "5 W", "top_eV": 2.73}, {"from": "1 N, 6 W", "site_eV": 2.61, "jump_Å": 2.1, "through": "6 W", "top_eV": 3.23}, {"from": "6 W", "site_eV": 2.34, "jump_Å": 2.4, "through": "1 N, 6 W", "rough_path's_top_eV": 3.1}, {"from": "1 N, 6 W", "site_eV": 3.07, "jump_Å": 2.9, "through": "5 W", "rough_path's_top_eV": 3.63}, {"from": "1 N, 6 W", "site_eV": 1.73, "jump_Å": 0.1, "saddle": "none on the potential"}, {"from": "1 N, 6 W", "site_eV": 2.07, "jump_Å": 2.4, "through": "5 W", "top_eV": 3.12}, {"from": "5 W", "site_eV": 2.9, "jump_Å": 3.1, "through": "6 W", "rough_path's_top_eV": 3.27}, {"from": "1 N, 5 W", "site_eV": 2.12, "jump_Å": 2.4, "through": "6 W", "top_eV": 3.19}, {"from": "6 W", "site_eV": 3.19, "jump_Å": 2.8, "through": "6 W", "rough_path's_top_eV": 2.77}, {"from": "1 N, 5 W", "site_eV": 1.99, "jump_Å": 0.8, "saddle": "none on the potential"}, {"from": "2 N, 5 W", "site_eV": 2.06, "jump_Å": 0.4, "through": "5 W", "top_eV": 2.35}, {"from": "5 W", "site_eV": 2.34, "jump_Å": 0.3, "through": "5 W", "top_eV": 2.35}, {"from": "6 W", "site_eV": 2.03, "jump_Å": 1.4, "saddle": "none on the potential"}]}}}}, "doubts": ["Some of these results are doubtful; see the notes after them."], "notes_on_the_results": {"doubts": ["In cell 1, some or all of the glass's moves at the highest saddle lead, without the guest, to a state 0.36 eV lower in r²SCAN. That energy counts from the lower glass, and the values that rest on it are unsure by as much.", "In cell 1, the guest at another site set off a fall of the glass's own, of 0.40 eV in r²SCAN on the searches' settings, so this cell isn't fully settled. Counted from that lower glass, the site was less deep. That glass's own saddles weren't calculated, so the activation energies are unsure by about as much as the fall.", "In cell 1, at the lowest site one of the host's N atoms has moved 3.3 Å, to another place. The search can miss lower sites of that sort, and the way to this one wasn't calculated.", "In cell 1, the motion across the highest saddle is chiefly that of the host's atoms, so the guest's own vibrations give a poor prefactor.", "In cell 2, some or all of the glass's moves at the lowest site lead, without the guest, to a state 0.12 eV lower in r²SCAN. That energy counts from the lower glass, and the values that rest on it are unsure by as much.", "In cell 2, the guest at another site set off a fall of the glass's own, of 0.71 eV in r²SCAN on the searches' settings, so this cell isn't fully settled. Counted from that lower glass, the site was less deep.", "In cell 2, at the lowest site one of the host's N atoms has moved 3.6 Å, to another place. The search can miss lower sites of that sort, and the way to this one wasn't calculated.", "In cell 3, at the lowest site one of the host's N atoms has moved 2.5 Å, to another place. The search can miss lower sites of that sort, and the way to this one wasn't calculated.", "The mean activation energies are over only 2 of the 3 cells."]}, "run_times": ["r²SCAN relaxation of the glass alone, in VASP, 3 runs (108 atoms): 594 to 3,598 s each on 16 vCPUs (Intel Xeon).", "a map of the guest's sites and hops on the learned potential PET-MAD-S 1.6, 3 runs (109 atoms): 5,471 to 6,307 s each on 32 vCPUs (AMD EPYC, Intel Xeon).", "r²SCAN single points, relaxations and vibrations at the guest's sites, in VASP, 7 runs (109 atoms): 476 to 3,103 s each on 32 vCPUs (AMD EPYC, Intel Xeon).", "final r²SCAN single point without spin, in VASP, 16 runs (108 to 109 atoms): 782 to 1,679 s each on 32 vCPUs (AMD EPYC, Intel Xeon).", "final r²SCAN single point with spin, in VASP, 3 runs (108 atoms): 2,377 to 2,648 s each on 32 vCPUs (AMD EPYC, Intel Xeon).", "r²SCAN single points with and without spin, in VASP, 13 runs (108 to 109 atoms): 450 to 1,264 s each on 16 vCPUs (AMD EPYC, Intel Xeon).", "final PBEsol single point without spin, in VASP, 16 runs (108 to 109 atoms): 397 to 906 s each on 32 vCPUs (AMD EPYC, Intel Xeon).", "final RPBE single point without spin, in VASP, 16 runs (108 to 109 atoms): 394 to 1,072 s each on 32 vCPUs (AMD EPYC, Intel Xeon).", "r²SCAN relaxation of the glass with its guest taken out, in VASP, 18 runs (108 atoms): 475 to 2,076 s each on 16 vCPUs (AMD EPYC, Intel Xeon).", "r²SCAN single points, saddles and vibrations along the guest's chains of hops, in VASP, 3 runs (109 atoms): 10,048 to 17,059 s each on 32 vCPUs (AMD EPYC).", "the guest in the host's atoms' places, on the learned potential PET-MAD-S 1.6, 3 runs (109 atoms): 1,365 to 2,019 s each on 32 vCPUs (AMD EPYC, Intel Xeon).", "r²SCAN single points of the guest's gas or crystal, in VASP (2 atoms): 491 s on 16 vCPUs (AMD EPYC).", "PBEsol single points of the guest's gas or crystal, in VASP (2 atoms): 411 s on 16 vCPUs (AMD EPYC).", "RPBE single points of the guest's gas or crystal, in VASP (2 atoms): 429 s on 16 vCPUs (AMD EPYC)."]}